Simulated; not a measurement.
{"formula": "Ta4CrMn", "space_group": "P4/mmm", "property": "magnetic moments under pressure", "method": {"name": "r²SCAN, from cells of slightly less and more volume with the shape and atoms relaxed, at 0 K", "program": "dft", "known_error": "In our tests of r²SCAN on three strongly magnetic metals, the net moment's fall with pressure was within 12% of the measured one in two of them, but three times too small in YFe₂, and in 29 crystals whose d ln m/d ln V was 1 or more, another meta-GGA found no magnetic order in half, and typically differed by a factor of two in the rest."}, "notes": ["The values leave out spin–orbit coupling.", "The remaining notes are on the crystal's structure and ground state.", "r²SCAN puts the magnetic metals Cr, Fe and Co too low in energy beside many of their compounds, so one that has been made can seem unstable, most of all where that element is among its competing phases."], "caution": "The crystal's structure or ground state is in some doubt; see the notes after the results.", "structure": {"cell": {"a": 3.105, "c": 9.74}, "sites": [["Ta", "2g", 0, 0, 0.3462], ["Ta", "2h", 0.5, 0.5, 0.1552], ["Cr", "1a", 0, 0, 0], ["Mn", "1d", 0.5, 0.5, 0.5]], "relaxed_in": "r²SCAN", "starting_structure": "a guess, made by putting other elements into a known structure and scaling its cell"}, "values": {"log_moment_slope_with_log_volume": 11.1, "hydrostatic_bulk_modulus_GPa": 222}, "ground_state": {"method": "r²SCAN", "program": "dft", "energy_above_hull_meV_per_atom": 41, "magnetic_order": "ferromagnetic", "kind_of_order_is_decided_in_this_method": false}, "notes_on_the_results": {"notes": ["With 2% less and more volume (steps of 0.02 in ln V), and the shape and atoms relaxed, in the same magnetic order, the pressure changes by +4.62 and −4.25 GPa, which is a bulk modulus of 222 GPa. Each 1% of volume changes a by 0.32% and c by 0.37%.", "The integral of the spin density's size, which is 0.10 μB per atom, changes by −19.42% when squeezed and by +25.14% when stretched, so d ln m/d ln V is 11.14. The net moment changes by −0.045 and +0.053 μB per formula unit.", "The remaining notes are on the crystal's structure and ground state.", "The magnetic order is undecided, since the lowest states are too close to rank with confidence. DFT often gives a metal weak moments that the real one lacks, so this one's may not be real."]}, "run_times": {"this_property": ["r²SCAN relaxation in a fixed cell, 5 runs (6 atoms, 968 k-points, spin-polarised): from 12 s (4 steps) to 24 s (3 steps) on 16 vCPUs, summing to 92 s."]}}